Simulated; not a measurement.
{"formula": "SiS2", "space_group": "I-42d", "property": "point defect", "of": {"defect": "interstitial S"}, "method": {"name": "HSE06 supercell at one k-point, with the atoms held where r²SCAN left them after a search in PBEsol, and corrected for its size", "program": "VASP 6.6.1, with our DFT code for the band gap and the permittivities, and pydefect 0.10.1 for the correction", "known_error": "This sort of defect wasn't checked systematically, but donors' levels deeper than 0.1 eV were 0.3 eV from measured ones on average, and anion vacancies' 0.5 eV."}, "notes": ["Charges from +4 to −2 were calculated, in a supercell of 48 atoms whose images lie 11.1 Å apart. There, at one mean-value k-point, away from Γ, VASP relaxed 27 defect structures with PBEsol, and then, with r²SCAN, the best at each charge that the defect held. A relaxation stops, often at its first step in the second functional, once it is predicted to gain under 4 meV more in the first or 8 meV in the second, and that gain is counted. One that runs out of steps may have up to 50 meV left. The size correction (after Kumagai and Oba) uses a static permittivity of 6.7 to 7.7 by axis.", "VASP then ran HSE06 on six of the defect's structures and on the perfect cell, with the atoms held. Those are the states that were stable in r²SCAN or might become so, and the hybrid hasn't tested any other charge. The valence-band top is the perfect cell's highest level, moved by r²SCAN's step from its k-point to the true top, and the gap of 4.2 eV is HSE06's by our DFT code.", "Only the nearest neighbours are listed, so longer bonds may be left out.", "The remaining notes are on the crystal's structure and ground state.", "The measured crystal that matches it was made under high pressure, and may be only metastable at normal pressure.", "A real form can lie above another if it is made at high pressure or temperature. DFT can also misrank two forms, as r²SCAN puts rutile above anatase, and hcp Co above bcc.", "The gap in r²SCAN is typically 20 to 30% too narrow, by our tests."], "caution": "Some of these results are doubtful; see the notes after them.", "structure": {"cell": {"a": 5.553, "c": 8.7}, "sites": [["Si", "4a", 0, 0, 0], ["S", "8d", 0.2177, 0.25, 0.125]], "relaxed_in": "r²SCAN", "starting_structure": "a measured one from the Crystallography Open Database"}, "values": {"host_band_gap_eV": 4.2, "stable_charges": [2, 0, -2], "transition_levels": [{"charges": "+2/0", "above_valence_band_eV": 0.59, "below_conduction_band_eV": 3.61}, {"charges": "0/-2", "above_valence_band_eV": 3.58, "below_conduction_band_eV": 0.62}]}, "ground_state": {"method": "r²SCAN", "program": "our DFT code", "energy_above_hull_meV_per_atom": 22, "magnetic_order": "none"}, "notes_on_the_results": {"notes": ["As the Fermi level rises through the gap, the defect's charge goes from +2 to 0, then −2. (+2/0) lies 0.59 eV above the valence-band top and 3.61 eV below the conduction-band bottom. It takes more than one electron at once (negative U), and there the charge +1 lies 0.10 eV higher. (0/−2) lies 3.58 eV above the valence-band top and 0.62 eV below the conduction-band bottom. It takes more than one electron at once (negative U), and there the charge −1 lies 0.46 eV higher.", "Counting from the valence-band top, the study from r²SCAN's energies, in the same gap, has (+2/+1) at 0.59 eV; (+1/0) at 0.65 eV; (0/−2) at 3.58 eV.", "At a charge of −2, it has 2 Si at 2.17 to 2.20 Å, and one S atom has moved 1.5 Å away from it. At a charge of 0, it has 1 S at 2.06 Å and 1 Si at 2.14 Å, and one S atom has moved 1.0 Å away from it. At a charge of +2, it has 2 S at 2.08 to 2.11 Å.", "HSE06 often makes so wide a gap too narrow, by a few tenths of an eV or, in the widest, by over 2 eV, so levels may lie further from one edge or both than is given, and one just inside the true gap may be missed.", "The remaining notes are on the crystal's structure and ground state.", "The crystal lies 22 meV per atom above another structure of this formula, one built by analogy with a form of GeS₂, in space group P2_1/c, whose strongest bonds, judged by their lengths, form layers."]}, "run_times": {"this_property": ["Our DFT code, r²SCAN single point (6 atoms, 75 k-points): 5 s on 4 vCPUs (AMD EPYC).", "Our DFT code, HSE06 single point with band energies (6 atoms, 75 k-points, bands at 2 k-points): 17 s on 16 vCPUs (AMD EPYC).", "Our DFT code, r²SCAN single point with band energies (6 atoms, 128 k-points, bands at 4 k-points): 5 s on 4 vCPUs (AMD EPYC).", "Our DFT code, r²SCAN DFPT Γ-point phonons, permittivity and Born charges with their ground state (6 atoms, 75 k-points, further k-points of its own for the field's response): 19 s on 4 vCPUs (AMD EPYC).", "pydefect, finite-size charge corrections, 39 runs: 2 to 3 s each on 4 vCPUs (Intel Xeon), summing to 82 s.", "Its runs, timed or not, include those on the perfect crystal, and the semilocal search for the defect's structures."]}}